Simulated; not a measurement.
{"formula": "La2Mo2O7", "space_group": "Pnnm", "property": "altermagnetism and spin splitting", "method": {"name": "r²SCAN+U (U = 2.7 eV on Mo)", "program": "dft", "known_error": "Its classing of a given order agreed with a second analysis for all 137 antiferromagnets in our tests, so it is as sure as the calculated order and structure."}, "notes": ["The remaining notes are on the crystal's structure and ground state.", "A real form can lie above another if it is made at high pressure or temperature. DFT can also misrank two forms, as r²SCAN puts rutile above anatase, and hcp Co above bcc.", "The gap in r²SCAN+U may be too narrow, but a U on Mo or W can also open a gap in a crystal that is really a metal.", "r²SCAN+U can choose the wrong magnetic order, or give one to a crystal that really has none."], "caution": "The crystal's structure or ground state is in some doubt; see the notes after the results.", "values": {"is_altermagnet": false, "largest_spin_moment_within_a_sphere_μB": 0.85, "best_other_order_less_best_altermagnet_meV_per_magnetic_atom": -119}, "structure": {"cell": {"a": 6.041, "b": 12.413, "c": 3.929}, "sites": [["La", "4g", 0.3974, 0.3445, 0], ["Mo", "4g", 0.3111, 0.0534, 0], ["O", "2a", 0, 0, 0], ["O", "4g", 0.1461, 0.201, 0], ["O", "4g", 0.2295, 0.5437, 0], ["O", "4g", 0.3882, 0.8839, 0]], "relaxed_in": "r²SCAN+U (U = 2.7 eV on Mo)", "starting_structure": "a measured one from the Crystallography Open Database"}, "ground_state": {"method": "r²SCAN+U", "program": "dft", "energy_above_hull_meV_per_atom": 67, "magnetic_order": "antiferromagnetic"}, "notes_on_the_results": {"notes": ["In the calculated order, spins are opposed in all of the Mo–Mo pairs at 2.64 Å. The real crystal's pattern can be another.", "It isn't an altermagnet, since a translation takes one spin's atoms to the other's, which makes the two spins' bands the same at every k-point. Of the orders that were searched, the best altermagnet lies 119 meV per Mo higher. That compares the best order of each sort on the structure and k-points of the search's rougher runs, and so leaves out what each gains by relaxing.", "The remaining notes are on the crystal's structure and ground state.", "The crystal lies 67 meV per atom above another structure of this formula, one built by analogy with a form of Sm₂Mo₂O₇, in space group I4_1/a.", "A U works against bonds between atoms of Mo or W, and favours moments in their place: in our tests with r²SCAN, it removed the pairs of MoO₂'s measured structure, and took the real La₂Mo₂O₇ from 9 to 67 meV per atom above the hull. This crystal has such bonds, so its energy above the hull is probably too high. Here such atoms have moments and lie near enough to bond, so those moments, the structure and any gap may be false."]}}